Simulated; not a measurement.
{"material": "amorphous SiO₂/largely crystalline HfO₂ with an oxide layer of 50% Nb and 50% Tm, at 10.9×10¹⁴ cations/cm²", "family": "thinner and thicker dipole layers between amorphous silica and largely crystalline hafnia", "design": {"dopant": "Nb", "codopant": "Tm", "share": 50, "cations": 12}, "added_cations_1e14_per_cm2": {"Nb": 5.44, "Tm": 5.44}, "method": "Learned potentials made this structure. NEP89 quenched the two films, and PET-MAD relaxed them, and then, with every mass set to 25 u, melted the middle of the stack at 5000 K, held it at 3200 K for 4.5 ps, cooled it to 1400 K in 9 ps and then to 100 K, and relaxed it. r²SCAN in our DFT code at 500 eV (PAW, Γ point, dipole correction) then relaxed it for up to 12 steps, towards 0.12 eV/Å. Atoms tagged 0 stayed where the potentials put them, and those tagged 2 moved as one body. The undoped stacks' and crystalline oxides' values were calculated beforehand in our DFT code, with the same PAW files. A threshold shift is the vacuum step of a blank, which is the same stack with a layer of HfO₂, less this stack's. The learned potential is poor for open 4f shells, so it melted Lu in place of Tm, and only the DFT relaxation tells the two apart. There Tm is trivalent, with its 4f electrons held in the core, so their levels are left out of the gap. The blank's layer has as many cations as this one. What HSE06 adds to the blank is taken from a blank with eight. No cell was tested for whether bonds still join the silica to the hafnia.", "check_against_measurements": "At this dose the method failed its check. With La, Al and Y, mean shifts from the blank were 0.37 V off, where predicting no shift gives 0.29, though the three came out in the measured order. From the stack with no layer, which wasn't the check's zero, they were 0.20 V off. The measured values were interpolated or scaled from other doses, and the other elements and quantities are unchecked at this one. No measured shift was compared for Nb. No measured shift was compared for Tm.", "limits": "There is no silicon channel, gate metal or fixed charge, and the layer was put at the interface by hand. The potentials have no explicit long-range electrostatics. PET-MAD's energies favour large dipoles more than r²SCAN's do, so it probably exaggerates differences between layers. The slab's free faces can set its gap. The melt's height is fixed by an assumed volume for each oxide, which the added thickness mostly repeats.", "note": "This is one small glass. Its step scatters from glass to glass by 0.6 to 1.2 V, depending on the layer, so only the mean of many is a prediction. A state's shares are as our DFT code divides it among the atoms, and another division would give other shares.", "caution": "Some of these results are doubtful; see the notes after them.", "zero_of_the_shifts": "The blank only adds HfO₂ to HfO₂, which should shift nothing, yet its vacuum step lies 0.41 ± 0.05 V from that of the stack with no layer, for an unknown cause. So the zero of these shifts is unsure by about that much, and those from the blank were mostly more negative than the measured ones. This layer's mean shift is negative from the blank and positive from the stack with no layer, so the calculation doesn't show which way it moves a threshold.", "threshold_shift_of_all_cells_V": {"mean": -0.107, "standard_error": 0.078, "cells": 128, "mean_from_the_stack_with_no_layer": 0.303}, "r2SCAN": {"vacuum_step_hafnia_less_silica_eV": -1.375, "slab_gap_eV": 3.501, "highest_filled_state_shares": {"O": 0.95, "Si": 0.0, "Hf": 0.01, "Tm": 0.02, "Nb": 0.02}, "lowest_empty_state_shares": {"O": 0.32, "Si": 0.0, "Hf": 0.05, "Tm": 0.01, "Nb": 0.63}, "threshold_shift_V": 0.233, "largest_force_left_eV_per_angstrom": 0.116, "dopants": {"Nb": {"effective_coordination_number": 4.51, "oxygen_bond_angstrom": 1.911, "share_of_its_oxygens_on_Si": 0.11, "share_of_its_oxygens_on_Hf": 0.44}, "Tm": {"effective_coordination_number": 5.92, "oxygen_bond_angstrom": 2.249, "share_of_its_oxygens_on_Si": 0.32, "share_of_its_oxygens_on_Hf": 0.43}}, "Si_O_Si_bridges": 43, "oxygens_on_one_Si": 11, "O_O_bonds": 0}, "structure_from_the_learned_potentials": {"cell_angstrom": [10.5, 10.5, 31.0], "elements": "O O O O O O Si O Si Si Si O O O O O Si Si Si O O O O O O Si Si Si O O O Si O O O O Si O O O O Si O O O O Si Si O O Si Si O O Si O O O O O Si Si Si Si O O O Si O O O Si O O Hf O O Hf O Hf O O O Hf O Hf O O O O Hf O Hf Hf Hf Hf O O O O O O Hf O O O Hf O Hf O O O O Hf O O Hf Hf O O O Hf O O Hf O Hf O O O Hf Hf O O O Hf Hf O O O O Hf O O O Tm O O Tm O O Tm Nb O O O O Nb O Nb O O O O O O O O O O Tm Nb O Nb O O Tm O Nb Tm", "tags": "101110011011010001010010011000100001011110010000100011110011111001010101211122122221221112212111211211222111121122221212211221122111221221112221111111111111111111111111111111111111", "positions_angstrom": [[7.94, 2.678, 9.781], [5.072, 6.774, 6.511], [6.24, 5.226, 9.087], [4.837, 4.359, 13.424], [1.028, 8.336, 11.747], [7.881, 7.636, 6.174], [1.552, 8.604, 6.517], [5.425, 7.852, 13.557], [4.658, 5.364, 9.577], [4.148, 9.952, 6.349], [8.044, 0.136, 11.714], [5.135, 6.898, 10.34], [2.979, 3.093, 6.419], [3.606, 2.123, 12.447], [3.766, 5.393, 8.241], [9.77, 1.144, 8.606], [4.413, 2.364, 6.65], [5.509, 9.507, 13.376], [8.202, 1.289, 9.01], [3.964, 4.685, 10.8], [1.189, 4.68, 8.0], [5.832, 3.13, 6.342], [1.656, 0.429, 11.993], [2.469, 7.542, 7.381], [9.342, 5.638, 5.453], [1.077, 6.753, 11.6], [3.26, 0.652, 11.892], [9.357, 4.074, 5.9], [6.7, 7.83, 8.366], [0.802, 9.751, 7.38], [1.212, 6.412, 9.991], [0.252, 5.694, 8.861], [4.373, 0.968, 5.802], [9.897, 6.681, 7.861], [2.63, 5.498, 5.918], [7.885, 6.746, 10.596], [3.447, 0.871, 8.803], [8.165, 1.696, 12.161], [0.46, 9.901, 9.949], [5.941, 2.961, 11.409], [8.134, 4.371, 11.823], [7.42, 2.819, 6.622], [1.883, 1.278, 8.62], [3.465, 10.046, 20.305], [0.444, 3.66, 5.812], [4.423, 2.023, 8.238], [1.805, 4.212, 6.544], [0.62, 0.262, 8.62], [6.796, 9.895, 12.432], [3.784, 10.035, 7.942], [9.432, 7.019, 6.321], [6.34, 7.835, 6.788], [4.071, 9.98, 12.728], [9.642, 4.938, 9.766], [6.626, 6.758, 9.582], [2.282, 6.396, 12.625], [8.34, 2.939, 5.214], [7.462, 1.465, 7.555], [6.736, 0.779, 16.961], [3.743, 0.536, 10.349], [4.992, 2.928, 12.74], [8.936, 5.559, 11.081], [0.542, 2.742, 17.93], [3.541, 6.37, 6.966], [8.438, 3.956, 7.298], [7.823, 0.097, 10.076], [2.795, 9.296, 5.644], [7.541, 2.948, 11.315], [5.598, 9.187, 6.224], [5.625, 10.057, 14.918], [0.24, 7.899, 5.777], [0.542, 9.829, 11.554], [7.575, 3.043, 23.768], [0.961, 9.382, 13.993], [1.983, 6.49, 21.597], [0.432, 3.0, 19.624], [7.574, 10.044, 23.769], [3.736, 1.289, 24.265], [4.432, 1.169, 18.521], [1.071, 6.538, 25.36], [7.618, 1.291, 25.725], [10.103, 6.54, 23.966], [10.102, 3.04, 23.968], [7.21, 3.022, 21.687], [2.366, 4.789, 25.736], [1.071, 3.038, 25.361], [0.577, 6.424, 19.942], [9.937, 0.915, 18.395], [0.43, 7.712, 15.798], [7.618, 4.79, 25.723], [6.325, 3.037, 25.355], [0.915, 8.24, 21.781], [8.988, 4.789, 24.253], [2.068, 3.042, 21.633], [4.693, 4.834, 20.411], [7.329, 10.03, 21.695], [10.425, 1.288, 25.781], [0.866, 4.676, 21.691], [0.812, 10.0, 19.969], [5.179, 1.288, 25.786], [4.575, 2.437, 16.127], [2.013, 7.841, 18.231], [1.071, 10.037, 25.361], [10.424, 4.79, 25.782], [2.325, 6.542, 23.779], [3.25, 3.114, 20.031], [9.74, 4.803, 20.33], [8.608, 6.607, 20.25], [1.018, 9.956, 17.858], [10.101, 10.038, 23.97], [7.13, 5.971, 16.07], [3.488, 1.367, 22.041], [4.849, 10.038, 23.973], [6.325, 6.537, 25.354], [2.366, 1.292, 25.738], [5.178, 8.287, 25.786], [4.726, 8.312, 20.529], [8.988, 1.289, 24.253], [6.149, 1.254, 21.888], [2.323, 3.043, 23.778], [7.576, 6.542, 23.768], [7.255, 6.552, 21.702], [2.559, 6.317, 16.316], [2.366, 8.291, 25.735], [3.738, 8.288, 24.264], [8.721, 8.357, 22.104], [9.938, 8.206, 20.33], [5.178, 4.788, 25.786], [7.617, 8.29, 25.723], [8.566, 2.982, 20.217], [2.045, 10.007, 21.664], [9.868, 1.287, 20.388], [10.424, 8.287, 25.783], [4.849, 3.038, 23.973], [3.407, 8.247, 22.134], [6.325, 10.037, 25.355], [8.989, 8.288, 24.253], [4.652, 8.335, 18.476], [6.179, 8.338, 21.966], [5.718, 2.985, 20.165], [4.85, 6.537, 23.972], [3.736, 4.788, 24.265], [2.323, 10.044, 23.779], [3.422, 4.801, 22.07], [4.593, 7.697, 16.08], [4.324, 6.058, 12.397], [10.09, 6.178, 12.038], [8.146, 8.181, 14.491], [3.385, 3.05, 17.807], [5.932, 10.097, 20.092], [9.95, 8.541, 18.268], [0.578, 6.283, 17.472], [6.18, 1.906, 15.532], [5.852, 1.878, 13.672], [8.615, 10.008, 20.099], [6.943, 8.62, 16.997], [7.373, 3.303, 15.677], [6.561, 7.607, 15.526], [3.348, 6.588, 20.113], [9.924, 8.915, 14.846], [4.281, 5.068, 18.278], [8.687, 1.218, 22.116], [5.833, 6.552, 20.216], [9.803, 10.16, 16.194], [9.499, 9.99, 12.171], [2.634, 9.719, 16.524], [9.732, 2.941, 16.969], [9.871, 5.373, 15.655], [1.677, 1.566, 17.667], [8.673, 4.796, 22.09], [2.48, 8.161, 15.072], [4.744, 1.201, 20.382], [6.156, 4.768, 21.9], [3.609, 6.854, 17.798], [1.457, 4.112, 17.615], [9.238, 5.164, 18.262], [4.811, 9.945, 17.068], [0.929, 1.345, 21.727], [8.662, 4.512, 16.571], [8.311, 10.095, 17.87]]}, "structure_after_r2SCAN": {"cell_angstrom": [10.5, 10.5, 31.0], "elements": "O O O O O O Si O Si Si Si O O O O O Si Si Si O O O O O O Si Si Si O O O Si O O O O Si O O O O Si O O O O Si Si O O Si Si O O Si O O O O O Si Si Si Si O O O Si O O O Si O O Hf O O Hf O Hf O O O Hf O Hf O O O O Hf O Hf Hf Hf Hf O O O O O O Hf O O O Hf O Hf O O O O Hf O O Hf Hf O O O Hf O O Hf O Hf O O O Hf Hf O O O Hf Hf O O O O Hf O O O Tm O O Tm O O Tm Nb O O O O Nb O Nb O O O O O O O O O O Tm Nb O Nb O O Tm O Nb Tm", "tags": "101110011011010001010010011000100001011110010000100011110011111001010101211122122221221112212111211211222111121122221212211221122111221221112221111111111111111111111111111111111111", "positions_angstrom": [[7.924, 2.665, 9.798], [5.072, 6.774, 6.511], [6.238, 5.212, 9.073], [4.744, 4.263, 13.444], [1.082, 8.303, 11.633], [7.881, 7.636, 6.174], [1.552, 8.604, 6.517], [5.329, 7.712, 13.462], [4.657, 5.344, 9.568], [4.148, 9.952, 6.349], [7.987, 0.073, 11.688], [5.116, 6.869, 10.327], [2.979, 3.093, 6.419], [3.543, 2.055, 12.437], [3.766, 5.393, 8.241], [9.77, 1.144, 8.606], [4.413, 2.364, 6.65], [5.429, 9.368, 13.312], [8.202, 1.289, 9.01], [3.943, 4.647, 10.768], [1.189, 4.68, 8.0], [5.832, 3.13, 6.342], [1.605, 0.336, 12.079], [2.469, 7.542, 7.381], [9.342, 5.638, 5.453], [1.037, 6.723, 11.611], [3.204, 0.58, 11.887], [9.357, 4.074, 5.9], [6.7, 7.83, 8.366], [0.802, 9.751, 7.38], [1.225, 6.336, 10.022], [0.252, 5.694, 8.861], [4.373, 0.968, 5.802], [9.897, 6.681, 7.861], [2.63, 5.498, 5.918], [7.858, 6.721, 10.599], [3.447, 0.871, 8.803], [8.112, 1.629, 12.163], [0.468, 9.907, 9.941], [5.914, 2.923, 11.458], [8.123, 4.332, 11.825], [7.42, 2.819, 6.622], [1.883, 1.278, 8.62], [2.853, 9.569, 20.221], [0.444, 3.66, 5.812], [4.423, 2.023, 8.238], [1.805, 4.212, 6.544], [0.62, 0.262, 8.62], [6.758, 9.8, 12.429], [3.784, 10.035, 7.942], [9.432, 7.019, 6.321], [6.34, 7.835, 6.788], [4.044, 9.882, 12.62], [9.626, 4.94, 9.753], [6.609, 6.744, 9.576], [2.18, 6.366, 12.733], [8.34, 2.939, 5.214], [7.462, 1.465, 7.555], [6.324, 0.432, 17.026], [3.687, 0.514, 10.344], [4.942, 2.824, 12.773], [8.905, 5.529, 11.071], [-0.089, 2.114, 17.957], [3.541, 6.37, 6.966], [8.438, 3.956, 7.298], [7.772, 0.087, 10.047], [2.795, 9.296, 5.644], [7.512, 2.903, 11.336], [5.598, 9.187, 6.224], [5.42, 9.856, 14.876], [0.24, 7.899, 5.777], [0.498, 9.771, 11.54], [6.932, 2.572, 23.721], [0.644, 8.924, 13.972], [1.409, 6.026, 21.532], [-0.06, 2.516, 19.721], [6.931, 9.573, 23.722], [3.093, 0.818, 24.218], [3.906, 0.7, 18.501], [0.428, 6.067, 25.314], [6.975, 0.82, 25.679], [9.46, 6.069, 23.92], [9.459, 2.569, 23.922], [6.623, 2.566, 21.638], [1.722, 4.318, 25.69], [0.428, 2.567, 25.314], [0.037, 5.95, 19.887], [9.331, 0.73, 18.412], [0.104, 7.255, 15.815], [6.975, 4.32, 25.677], [5.682, 2.567, 25.308], [0.318, 7.766, 21.719], [8.345, 4.318, 24.206], [1.444, 2.573, 21.553], [4.125, 4.352, 20.382], [6.733, 9.556, 21.629], [9.782, 0.818, 25.734], [0.272, 4.237, 21.702], [0.209, 9.579, 19.939], [4.535, 0.817, 25.74], [3.973, 1.734, 16.056], [1.551, 7.363, 18.192], [0.428, 9.567, 25.314], [9.781, 4.319, 25.736], [1.681, 6.071, 23.732], [2.717, 2.587, 19.998], [9.188, 4.329, 20.334], [8.054, 6.126, 20.216], [0.7, 9.37, 17.81], [9.458, 9.567, 23.923], [6.801, 5.706, 15.994], [2.878, 0.884, 21.988], [4.206, 9.568, 23.927], [5.682, 6.066, 25.307], [1.722, 0.821, 25.691], [4.535, 7.816, 25.739], [4.147, 7.858, 20.483], [8.345, 0.818, 24.206], [5.537, 0.794, 21.844], [1.68, 2.572, 23.731], [6.932, 6.072, 23.721], [6.669, 6.09, 21.646], [2.157, 5.79, 16.313], [1.723, 7.82, 25.688], [3.094, 7.817, 24.217], [8.11, 7.902, 22.041], [9.365, 7.736, 20.265], [4.535, 4.317, 25.739], [6.974, 7.819, 25.676], [8.02, 2.542, 20.218], [1.449, 9.538, 21.608], [9.305, 0.821, 20.426], [9.781, 7.816, 25.736], [4.206, 2.568, 23.927], [2.804, 7.774, 22.074], [5.682, 9.566, 25.308], [8.346, 7.818, 24.206], [4.172, 7.871, 18.407], [5.574, 7.869, 21.925], [5.174, 2.523, 20.116], [4.206, 6.067, 23.925], [3.093, 4.317, 24.218], [1.68, 9.574, 23.732], [2.814, 4.322, 22.006], [4.207, 7.241, 15.927], [4.256, 5.962, 12.394], [10.043, 6.179, 12.041], [7.848, 7.992, 14.582], [2.807, 2.519, 17.749], [5.324, 9.629, 20.077], [9.479, 8.065, 18.23], [0.133, 5.734, 17.47], [5.702, 1.506, 15.592], [5.748, 1.744, 13.698], [8.047, 9.561, 20.022], [6.434, 8.296, 17.024], [6.635, 3.052, 15.969], [6.196, 7.307, 15.495], [2.794, 6.108, 20.039], [9.656, 8.528, 14.916], [3.761, 4.557, 18.249], [8.058, 0.747, 22.08], [5.263, 6.084, 20.164], [9.653, 9.774, 16.3], [9.439, 9.907, 12.079], [2.275, 9.208, 16.496], [9.236, 2.487, 16.814], [9.438, 4.966, 15.673], [1.143, 0.994, 17.718], [8.062, 4.339, 22.063], [2.138, 7.591, 14.991], [4.147, 0.765, 20.37], [5.556, 4.308, 21.866], [3.18, 6.365, 17.775], [0.866, 3.521, 17.653], [8.757, 4.66, 18.259], [4.405, 9.557, 17.065], [0.333, 0.861, 21.782], [8.205, 4.063, 16.568], [7.937, 9.708, 17.796]]}, "notes_on_the_results": {"known_limit": "Where our DFT code holds a lanthanide's 4f shell in the core, it uses pslibrary's PAW files with an added f projector. That projector was set by agreement with VASP, so a repeat in VASP isn't wholly independent. "}, "run_times": ["melt and quench of 2 cells with the learned potential PET-MAD, 64 runs (180 atoms): 2,581 to 5,042 s each on 4 vCPUs (AMD EPYC, Intel Xeon).", "r²SCAN relaxation in our DFT code, 128 runs (180 atoms): 157 to 736 s each on 16 vCPUs (AMD EPYC, Intel Xeon).", "HSE06 single point in our DFT code, 4 runs (180 atoms): 952 to 1,019 s each on 16 vCPUs (AMD EPYC)."]}